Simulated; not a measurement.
{"formula": "Li2SO4", "space_group": "Cmcm", "property": "spin–orbit splittings at the band edges", "method": {"name": "r²SCAN with spin–orbit coupling", "program": "dft", "known_error": "In our tests on 11 semiconductors with no atom heavier than tellurium, r²SCAN's split-off energies were typically 5% under the measured ones (in Carrier and Wei, arXiv:cond-mat/0403409), while its gaps are usually too narrow, and its spin splittings have had only one test against measurement (Sakano et al., arXiv:1205.3005)."}, "notes": ["The bands, and so the gap, were made self-consistent with spin–orbit coupling, with no atom moved.", "The crystal has an inversion, which with time reversal keeps every level twofold, so no band's spins are split.", "Coordinates of k are in the reciprocal axes of the conventional cell.", "The remaining notes are on the crystal's structure and ground state.", "A real form can lie above another if it is made at high pressure or temperature. DFT can also misrank two forms, as r²SCAN puts rutile above anatase, and hcp Co above bcc.", "The gap in r²SCAN is typically 20 to 30% too narrow, by our tests."], "structure": {"cell": {"a": 5.483, "b": 8.121, "c": 6.1}, "sites": [["Li", "4a", 0, 0, 0], ["Li", "4c", 0, 0.3271, 0.25], ["S", "4c", 0, 0.6467, 0.25], ["O", "8f", 0, 0.2484, 0.5535], ["O", "8g", 0.2181, 0.5369, 0.25]], "relaxed_in": "r²SCAN", "starting_structure": "a calculated one from the Materials Project"}, "values": {"r²SCAN_gap_without_the_coupling_eV": 7.1, "r²SCAN_gap_with_the_coupling_eV": 7.1, "valence_top_at": "zone-boundary point k = (0, 1, 0)", "conduction_bottom_at": "Γ", "valence_spin_splitting_meV": 0, "valence_spin_splitting_coefficient_α_eV_Å": 0, "conduction_spin_splitting_meV": 0, "conduction_spin_splitting_coefficient_α_eV_Å": 0}, "ground_state": {"method": "r²SCAN", "program": "dft", "energy_above_hull_meV_per_atom": 35, "magnetic_order": "none"}, "notes_on_the_results": {"notes": ["Without the coupling, neither edge is a threefold level that lies clear of the other bands, so no split-off energy is given.", "The remaining notes are on the crystal's structure and ground state.", "The crystal lies 35 meV per atom above another structure of this formula, a measured one (COD 2106816) in space group P2_1/c."]}, "run_times": {"this_property": ["r²SCAN+SOC single point with band energies (14 atoms, 60 k-points, with a search for the band edges over many further k-points): 10 s on 16 vCPUs (AMD EPYC)."]}}